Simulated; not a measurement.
{"formula": "SbP3O9", "space_group": "C222_1", "property": "piezoelectric response", "method": {"name": "r²SCAN, from the Berry phases and stresses of strained cells, the Born charges and the vibrations at Γ, at 0 K", "program": "dft", "known_error": "In our tests of r²SCAN on three crystals like wurtzite, d₃₃ was 2 to 20% from the measured one, and a soft crystal's coefficients, or those whose electrons' and atoms' parts largely cancel, can be much further off."}, "notes": ["The coefficients are the independent ones of one domain, in Voigt's notation, with x along a and y in the plane of a and b. e is for a held strain, and d for a free crystal. Both change sign in the inverted crystal.", "The values leave out spin–orbit coupling.", "The remaining notes are on the crystal's structure and ground state.", "The gap in r²SCAN is typically 20 to 30% too narrow, by our tests.", "With spin–orbit coupling a gap in r²SCAN is usually too narrow, so it needn't be nearer the real one than the gap without."], "caution": "Some of these results are doubtful; see the notes after them.", "values": {"largest_longitudinal_e_C_per_m2": null, "largest_longitudinal_d_pC_per_N": null, "largest_shear_d_pC_per_N": null, "size_of_hydrostatic_d_pC_per_N": null, "largest_longitudinal_g_mV_m_per_N": null, "largest_thickness_coupling_k2_percent": null, "largest_shear_thickness_coupling_k2_percent": null, "largest_clamped_film_e31f_C_per_m2": null, "largest_harvesting_figure_GPa": null, "e_C_per_m2": null, "d_pC_per_N": null}, "structure": {"cell": {"a": 8.684, "b": 11.261, "c": 7.062}, "sites": [["Sb", "4a", 0.1589, 0, 0], ["P", "4a", 0.7316, 0, 0], ["P", "8c", 0.0174, 0.325, 0.4577], ["O", "4b", 0, 0.3778, 0.25], ["O", "8c", 0.0056, 0.1964, 0.0303], ["O", "8c", 0.119, 0.3942, 0.94], ["O", "8c", 0.1674, 0.3747, 0.5334], ["O", "8c", 0.1819, 0.0279, 0.6777]], "relaxed_in": "r²SCAN", "starting_structure": "a guess, made by putting other elements into another crystal's structure, and relaxing or resizing it with learned potentials"}, "ground_state": {"method": "r²SCAN", "program": "dft", "energy_above_hull_meV_per_atom": 9, "magnetic_order": "none"}, "notes_on_the_results": {"notes": ["No reliable coefficients were found. With the atoms free, the lowest eigenvalue of the elastic constants, which counts a shear's constant twice, is −43.4 GPa. That rests on the vibration at 22 cm⁻¹, a small error in which would change it greatly, so the calculation can't tell whether the crystal is mechanically stable. The lowest eigenvalue belongs to the strain ε₅, with x along a and y in the plane of a and b. What the strained cells gave in r²SCAN follows. Those numbers are for a cell that is held in this shape, and don't count as results. Elastic constants, with the atoms free and no field: C₁₁ = 67.7, C₁₂ = 26.5, C₁₃ = 27.5, C₂₂ = 73.1, C₂₃ = 25.6, C₃₃ = 128, C₄₄ = 8.1, C₅₅ = −21.7 and C₆₆ = −8.9 GPa. Piezoelectric stress coefficients, with x along a and y in the plane of a and b: e₁₄ = 0.12, e₂₅ = −0.07 and e₃₆ = −2.39 C/m².", "The lowest vibration at Γ, at 22 cm⁻¹, is too near zero to tell whether the crystal would distort.", "The remaining notes are on the crystal's structure and ground state.", "An estimate puts this formula's other structure higher. It rests on a stored DFT result in the DFT code's r²SCAN+rVV10, shifted by a fit to the scale of the DFT code's r²SCAN. Only the shift depends on a structure that a learned potential relaxed."]}, "run_times": {"this_property": ["r²SCAN DFPT Γ-point phonons, permittivity and Born charges with their ground state (26 atoms, 32 k-points, further k-points of its own for the field's response): 86 s on 16 vCPUs (Intel Xeon).", "r²SCAN single point with Berry-phase polarisation (26 atoms, 4×4×4 k-mesh): 32 s on 4 vCPUs (Intel Xeon).", "r²SCAN single point with Berry-phase polarisation, 6 runs (26 atoms, 4×4×4 k-mesh): 8 to 21 s each on 16 vCPUs, summing to 80 s.", "Together these used 46 vCPU-minutes."]}}